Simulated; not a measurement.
{"formula": "Mn3Si2Te6", "space_group": "P-31c", "property": "electric field gradients and quadrupole couplings", "method": {"name": "r²SCAN+rVV10", "program": "dft", "known_error": "In our tests on 74 crystals, none a known magnet or with a U, 83 quadrupole couplings lay typically 10% from the measured ones, but small ones can be far off, and in four salts with nearly degenerate d orbitals Fe's Mössbauer splittings were mostly 1.6 to 3 times too large."}, "notes": ["The gradients are for atoms at rest. Vzz is the tensor's principal value of largest size. A coupling is the size of eQVzz/h, for the isotope's tabulated quadrupole moment Q (Stone, IAEA, INDC(NDS)-0833, 2021). A site's number counts its element's sites in the structure's order.", "Spin–orbit coupling is left out, which can move the gradients at and beside Te. In our tests it moved some heavy elements' by next to nothing, and Bi's in Bi₂Se₃ by over half.", "The gradients are those of the magnetic state, whose order, uneven filling of the orbitals or slight distortion can give a site a gradient or an asymmetry that the structure's symmetry forbids. Where it makes a site's atoms differ, the largest is given. An NQR line leaves out the hyperfine field of that order, which would split it.", "The remaining notes are on the crystal's structure and ground state.", "A crystal with this formula and space group has been made, but this one began from another, predicted structure, and needn't have the same arrangement of atoms.", "Without a U, the gap in r²SCAN+rVV10 of a compound with moments on an open d shell can be several times too narrow.", "r²SCAN+rVV10 can choose the wrong magnetic order, or give one to a crystal that really has none."], "structure": {"cell": {"a": 7.08, "c": 13.991}, "sites": [["Mn", "2c", "1/3", "2/3", 0.25], ["Mn", "4f", "1/3", "2/3", 0.5081], ["Si", "4e", 0, 0, 0.1656], ["Te", "12i", 0.012, 0.3516, 0.1223]], "relaxed_in": "r²SCAN+rVV10", "starting_structure": "a calculated one from the Materials Project"}, "values": {"sites": {"Mn1": {"Vzz_1e21_V_per_m2": -0.24, "asymmetry": 0.0, "Vzz_axis": "along c", "isotope": "55Mn", "quadrupole_coupling_size_MHz": 1.92, "highest_NQR_line_MHz": 0.577}, "Mn2": {"Vzz_1e21_V_per_m2": -0.27, "asymmetry": 0.0, "Vzz_axis": "along c", "isotope": "55Mn", "quadrupole_coupling_size_MHz": 2.17, "highest_NQR_line_MHz": 0.65}, "Si": {"Vzz_1e21_V_per_m2": -2.7, "asymmetry": 0.0}, "Te": {"Vzz_1e21_V_per_m2": 42.1, "asymmetry": 0.36}}}, "ground_state": {"method": "r²SCAN+rVV10", "program": "dft", "energy_above_hull_meV_per_atom": 30, "magnetic_order": "ferrimagnetic"}, "notes_on_the_results": {"notes": ["By Löwdin's projections, Mn1's d orbitals hold 5.42 electrons, and dxy + dx²−y² − (dxz + dyz)/2 − dz² is −0.01, with z along the axis of Vzz; Mn2's d orbitals hold 5.40 electrons, and dxy + dx²−y² − (dxz + dyz)/2 − dz² is −0.01, with z along the axis of Vzz. These counts move charge from anions to cations, so they compare only between sites with like neighbours, and to about 0.03 electron. A positive imbalance makes Vzz more positive, but uneven p orbitals, which aren't counted, often outweigh it."]}, "run_times": {"this_property": ["r²SCAN+rVV10 single point with electric field gradients (22 atoms, 108 k-points, spin-polarised): 47 s on 16 vCPUs (Intel Xeon).", "r²SCAN+rVV10 single point (22 atoms, 108 k-points, spin-polarised): 56 s on 16 vCPUs (Intel Xeon).", "Together these used 27 vCPU-minutes."]}}